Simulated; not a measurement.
{"material": "amorphous BTmO₃ on GaN", "family": "amorphous insulators on GaN and silicon carbide", "design": {"channel": "GaN", "host": "B", "guest": "Tm", "share": 0.5, "nitrogen": 0}, "what": "one periodic stack of amorphous BTmO₃ and GaN(0001), with two interfaces", "formula": "Ga120Tm24B24H18N120O81", "method": "Quenched from the melt with the learned potential PET-MAD, and partly relaxed in r²SCAN (our DFT code) with the channel's inner planes held. The barriers use this stack's line-up, HSE06 edges for the channel, and dielectric-dependent PBE0 edges for the vibrating glass. The channel is two mirrored halves, whose backs are capped with hydrogen and face each other across a gap.", "check_against_measurements": {"summary": "Barriers for holes were compared with 18 photoemission values from three groups, mostly of simple oxides on GaN. A change of insulator within one group's values was 0.63 eV off, against 1.03 eV for predicting no change, but among the metal oxides alone it was hardly better than predicting no change. Barriers for electrons failed the same check (1.6 eV off, no better than no change), and oxynitrides, the interface's own dipole and the other properties are unchecked.", "properties": {"barrier for holes": {"bar": "missed, with an error in a change of 0.63 eV, where 0.5 was allowed and predicting no change gives 1.03", "least_change_taken_as_resolved": "0.65 eV"}}, "failed": {"barrier for electrons": "an error in a change of 1.63 eV, against a bar of 0.50 and 1.60 for predicting no change"}}, "known_limit": "Against 12 measured cases on GaN and SiC, ten of this method's conduction edges were within about 0.8 eV, as often high as low. MgO's was about 3 eV too low, and that of an oxide of Al and Ti 1.5 eV too high. So a change in the barrier for electrons between insulators was no better than predicting none. Where our DFT code holds a lanthanide's 4f shell in the core, it uses pslibrary's PAW files with an added f projector. That projector was set by agreement with VASP, so a repeat in VASP isn't wholly independent.", "caveats": ["The learned potential treated Tm as Lu. DFT has Tm with its 4f shell in the core, so the edges leave out any 4f levels.", "By our own rule, a cell is partly crystallised if its cations' strongest Bragg peak is over half a perfect crystal's. Glassy ones have 0.15 to 0.4 of it, and some lie between.", "The hybrid's gaps of these glasses can miss those of real films by about 2 eV either way. Silica's is 9.9 eV against a measured 8.9 (Afanas'ev and Stesmans, 2000), and MgO's barriers on GaN are 2.3 eV for holes and 0.1 for electrons, against a measured 1.2 and 2.8 (Supardan and colleagues, 2019)."], "quench_ps": 13.8, "partly_crystallised": false, "strongest_bragg_peak_of_the_cations": 0.172, "barriers_ev": {"electrons": 2.404, "holes": 1.894}, "r2scan_gap_at_one_k_point_ev": 2.101, "largest_force_left_ev_angstrom": 0.18, "structure_from_learned_potential": {"lattice_angstrom": [[9.567, 5.524, 0.0], [-9.567, 5.524, 0.0], [0.0, 0.0, 45.611]], "sites_fractional": [["Ga", 0.9961, 0.5055, 0.6152], ["Ga", 0.1637, 0.8271, 0.616], ["Ga", 0.9974, 0.9995, 0.6071], ["Ga", 0.1661, 0.34, 0.6122], ["Ga", 0.3321, 0.6707, 0.6137], ["Ga", 0.3277, 0.158, 0.6151], ["Ga", 0.4912, 0.4963, 0.6154], ["Ga", 0.6616, 0.8285, 0.6125], ["Ga", 0.5135, 0.9982, 0.6173], ["Ga", 0.6654, 0.3366, 0.6192], ["Ga", 0.8292, 0.6631, 0.6163], ["Ga", 0.8388, 0.1735, 0.6189], ["N", 0.1631, 0.6664, 0.5999], ["N", 0.3372, 0.9934, 0.6035], ["N", 0.1649, 0.1681, 0.6007], ["N", 0.3315, 0.5028, 0.5994], ["N", 0.501, 0.8339, 0.5992], ["N", 0.4943, 0.3281, 0.6022], ["N", 0.6637, 0.6619, 0.6016], ["N", 0.8314, 0.0037, 0.6019], ["N", 0.6724, 0.1729, 0.6034], ["N", 0.8261, 0.4987, 0.6009], ["N", 0.9974, 0.8322, 0.6008], ["N", 0.9963, 0.3371, 0.6013], ["Ga", 0.166, 0.6661, 0.5579], ["Ga", 0.3345, 0.9983, 0.5593], ["Ga", 0.1687, 0.1687, 0.5571], ["Ga", 0.3341, 0.5012, 0.5575], ["Ga", 0.4993, 0.8338, 0.5574], ["Ga", 0.5006, 0.333, 0.5592], ["Ga", 0.6664, 0.665, 0.5584], ["Ga", 0.8313, 0.0015, 0.5576], ["Ga", 0.6677, 0.1685, 0.5598], ["Ga", 0.8315, 0.4989, 0.5587], ["Ga", 0.9996, 0.8307, 0.5575], ["Ga", 0.9983, 0.3339, 0.5584], ["N", 0.0, 0.5, 0.5442], ["N", 0.1667, 0.8333, 0.5442], ["N", 0.0, 0.0, 0.5442], ["N", 0.1667, 0.3333, 0.5442], ["N", 0.3333, 0.6667, 0.5442], ["N", 0.3333, 0.1667, 0.5442], ["N", 0.5, 0.5, 0.5442], ["N", 0.6667, 0.8333, 0.5442], ["N", 0.5, 0.0, 0.5442], ["N", 0.6667, 0.3333, 0.5442], ["N", 0.8333, 0.6667, 0.5442], ["N", 0.8333, 0.1667, 0.5442], ["Ga", 0.0, 0.5, 0.5013], ["Ga", 0.1667, 0.8333, 0.5013], ["Ga", 0.0, 0.0, 0.5013], ["Ga", 0.1667, 0.3333, 0.5013], ["Ga", 0.3333, 0.6667, 0.5013], ["Ga", 0.3333, 0.1667, 0.5013], ["Ga", 0.5, 0.5, 0.5013], ["Ga", 0.6667, 0.8333, 0.5013], ["Ga", 0.5, 0.0, 0.5013], ["Ga", 0.6667, 0.3333, 0.5013], ["Ga", 0.8333, 0.6667, 0.5013], ["Ga", 0.8333, 0.1667, 0.5013], ["N", 0.1667, 0.6667, 0.4872], ["N", 0.3333, 1.0, 0.4872], ["N", 0.1667, 0.1667, 0.4872], ["N", 0.3333, 0.5, 0.4872], ["N", 0.5, 0.8333, 0.4872], ["N", 0.5, 0.3333, 0.4872], ["N", 0.6667, 0.6667, 0.4872], ["N", 0.8333, 1.0, 0.4872], ["N", 0.6667, 0.1667, 0.4872], ["N", 0.8333, 0.5, 0.4872], ["N", 0.0, 0.8333, 0.4872], ["N", 1.0, 0.3333, 0.4872], ["Ga", 0.1667, 0.6667, 0.4443], ["Ga", 0.3333, 1.0, 0.4443], ["Ga", 0.1667, 0.1667, 0.4443], ["Ga", 0.3333, 0.5, 0.4443], ["Ga", 0.5, 0.8333, 0.4443], ["Ga", 0.5, 0.3333, 0.4443], ["Ga", 0.6667, 0.6667, 0.4443], ["Ga", 0.8333, 1.0, 0.4443], ["Ga", 0.6667, 0.1667, 0.4443], ["Ga", 0.8333, 0.5, 0.4443], ["Ga", 0.0, 0.8333, 0.4443], ["Ga", 1.0, 0.3333, 0.4443], ["N", 0.0, 0.5, 0.4303], ["N", 0.1667, 0.8333, 0.4303], ["N", 0.0, 0.0, 0.4303], ["N", 0.1667, 0.3333, 0.4303], ["N", 0.3333, 0.6667, 0.4303], ["N", 0.3333, 0.1667, 0.4303], ["N", 0.5, 0.5, 0.4303], ["N", 0.6667, 0.8333, 0.4303], ["N", 0.5, 0.0, 0.4303], ["N", 0.6667, 0.3333, 0.4303], ["N", 0.8333, 0.6667, 0.4303], ["N", 0.8333, 0.1667, 0.4303], ["Ga", 0.0, 0.5, 0.3874], ["Ga", 0.1667, 0.8333, 0.3874], ["Ga", 0.0, 0.0, 0.3874], ["Ga", 0.1667, 0.3333, 0.3874], ["Ga", 0.3333, 0.6667, 0.3874], ["Ga", 0.3333, 0.1667, 0.3874], ["Ga", 0.5, 0.5, 0.3874], ["Ga", 0.6667, 0.8333, 0.3874], ["Ga", 0.5, 0.0, 0.3874], ["Ga", 0.6667, 0.3333, 0.3874], ["Ga", 0.8333, 0.6667, 0.3874], ["Ga", 0.8333, 0.1667, 0.3874], ["N", 0.1667, 0.6667, 0.3734], ["N", 0.3333, 1.0, 0.3734], ["N", 0.1667, 0.1667, 0.3734], ["N", 0.3333, 0.5, 0.3734], ["N", 0.5, 0.8333, 0.3734], ["N", 0.5, 0.3333, 0.3734], ["N", 0.6667, 0.6667, 0.3734], ["N", 0.8333, 1.0, 0.3734], ["N", 0.6667, 0.1667, 0.3734], ["N", 0.8333, 0.5, 0.3734], ["N", 0.0, 0.8333, 0.3734], ["N", 1.0, 0.3333, 0.3734], ["H", 0.3333, 1.0, 0.351], ["H", 0.1667, 0.1667, 0.351], ["H", 0.3333, 0.5, 0.351], ["H", 0.5, 0.8333, 0.351], ["H", 0.6667, 0.6667, 0.351], ["H", 0.6667, 0.1667, 0.351], ["H", 0.8333, 0.5, 0.351], ["H", 0.0, 0.8333, 0.351], ["H", 1.0, 0.3333, 0.351], ["Ga", 0.9942, 0.5019, 0.0053], ["Ga", 0.1582, 0.8277, 0.9998], ["Ga", 0.9943, 0.996, 0.9998], ["Ga", 0.1703, 0.3421, 0.0004], ["Ga", 0.329, 0.6686, 0.0], ["Ga", 0.3328, 0.1606, 0.9981], ["Ga", 0.4989, 0.5042, 0.9966], ["Ga", 0.6646, 0.8376, 0.9974], ["Ga", 0.5004, 0.0037, 0.003], ["Ga", 0.667, 0.338, 0.9986], ["Ga", 0.8305, 0.6658, 0.0001], ["Ga", 0.8417, 0.1715, 0.0007], ["N", 0.1655, 0.6686, 0.0157], ["N", 0.3274, 0.9947, 0.0143], ["N", 0.1668, 0.1677, 0.0115], ["N", 0.3373, 0.5058, 0.0137], ["N", 0.4989, 0.8345, 0.0135], ["N", 0.4956, 0.3335, 0.0115], ["N", 0.6648, 0.67, 0.0121], ["N", 0.8302, 0.9995, 0.0141], ["N", 0.6705, 0.1714, 0.0136], ["N", 0.8254, 0.5001, 0.0161], ["N", 0.996, 0.8328, 0.0145], ["N", 0.0035, 0.338, 0.0157], ["Ga", 0.1677, 0.668, 0.0578], ["Ga", 0.3317, 0.999, 0.0571], ["Ga", 0.1669, 0.1666, 0.0559], ["Ga", 0.3347, 0.501, 0.0566], ["Ga", 0.5004, 0.8329, 0.0567], ["Ga", 0.4994, 0.3338, 0.0556], ["Ga", 0.6663, 0.6672, 0.0558], ["Ga", 0.8325, 0.9992, 0.0567], ["Ga", 0.6682, 0.1684, 0.0568], ["Ga", 0.8312, 0.4999, 0.0579], ["Ga", 0.9995, 0.8331, 0.057], ["Ga", 0.0006, 0.3333, 0.0579], ["N", 0.0, 0.5, 0.071], ["N", 0.1667, 0.8333, 0.071], ["N", 0.0, 0.0, 0.071], ["N", 0.1667, 0.3333, 0.071], ["N", 0.3333, 0.6667, 0.071], ["N", 0.3333, 0.1667, 0.071], ["N", 0.5, 0.5, 0.071], ["N", 0.6667, 0.8333, 0.071], ["N", 0.5, 0.0, 0.071], ["N", 0.6667, 0.3333, 0.071], ["N", 0.8333, 0.6667, 0.071], ["N", 0.8333, 0.1667, 0.071], ["Ga", 0.0, 0.5, 0.1139], ["Ga", 0.1667, 0.8333, 0.1139], ["Ga", 0.0, 0.0, 0.1139], ["Ga", 0.1667, 0.3333, 0.1139], ["Ga", 0.3333, 0.6667, 0.1139], ["Ga", 0.3333, 0.1667, 0.1139], ["Ga", 0.5, 0.5, 0.1139], ["Ga", 0.6667, 0.8333, 0.1139], ["Ga", 0.5, 0.0, 0.1139], ["Ga", 0.6667, 0.3333, 0.1139], ["Ga", 0.8333, 0.6667, 0.1139], ["Ga", 0.8333, 0.1667, 0.1139], ["N", 0.1667, 0.6667, 0.1279], ["N", 0.3333, 1.0, 0.1279], ["N", 0.1667, 0.1667, 0.1279], ["N", 0.3333, 0.5, 0.1279], ["N", 0.5, 0.8333, 0.1279], ["N", 0.5, 0.3333, 0.1279], ["N", 0.6667, 0.6667, 0.1279], ["N", 0.8333, 1.0, 0.1279], ["N", 0.6667, 0.1667, 0.1279], ["N", 0.8333, 0.5, 0.1279], ["N", 0.0, 0.8333, 0.1279], ["N", 1.0, 0.3333, 0.1279], ["Ga", 0.1667, 0.6667, 0.1708], ["Ga", 0.3333, 1.0, 0.1708], ["Ga", 0.1667, 0.1667, 0.1708], ["Ga", 0.3333, 0.5, 0.1708], ["Ga", 0.5, 0.8333, 0.1708], ["Ga", 0.5, 0.3333, 0.1708], ["Ga", 0.6667, 0.6667, 0.1708], ["Ga", 0.8333, 1.0, 0.1708], ["Ga", 0.6667, 0.1667, 0.1708], ["Ga", 0.8333, 0.5, 0.1708], ["Ga", 0.0, 0.8333, 0.1708], ["Ga", 1.0, 0.3333, 0.1708], ["N", 0.0, 0.5, 0.1849], ["N", 0.1667, 0.8333, 0.1849], ["N", 0.0, 0.0, 0.1849], ["N", 0.1667, 0.3333, 0.1849], ["N", 0.3333, 0.6667, 0.1849], ["N", 0.3333, 0.1667, 0.1849], ["N", 0.5, 0.5, 0.1849], ["N", 0.6667, 0.8333, 0.1849], ["N", 0.5, 0.0, 0.1849], ["N", 0.6667, 0.3333, 0.1849], ["N", 0.8333, 0.6667, 0.1849], ["N", 0.8333, 0.1667, 0.1849], ["Ga", 0.0, 0.5, 0.2278], ["Ga", 0.1667, 0.8333, 0.2278], ["Ga", 0.0, 0.0, 0.2278], ["Ga", 0.1667, 0.3333, 0.2278], ["Ga", 0.3333, 0.6667, 0.2278], ["Ga", 0.3333, 0.1667, 0.2278], ["Ga", 0.5, 0.5, 0.2278], ["Ga", 0.6667, 0.8333, 0.2278], ["Ga", 0.5, 0.0, 0.2278], ["Ga", 0.6667, 0.3333, 0.2278], ["Ga", 0.8333, 0.6667, 0.2278], ["Ga", 0.8333, 0.1667, 0.2278], ["N", 0.1667, 0.6667, 0.2418], ["N", 0.3333, 1.0, 0.2418], ["N", 0.1667, 0.1667, 0.2418], ["N", 0.3333, 0.5, 0.2418], ["N", 0.5, 0.8333, 0.2418], ["N", 0.5, 0.3333, 0.2418], ["N", 0.6667, 0.6667, 0.2418], ["N", 0.8333, 1.0, 0.2418], ["N", 0.6667, 0.1667, 0.2418], ["N", 0.8333, 0.5, 0.2418], ["N", 0.0, 0.8333, 0.2418], ["N", 1.0, 0.3333, 0.2418], ["H", 0.3333, 1.0, 0.2642], ["H", 0.1667, 0.1667, 0.2642], ["H", 0.3333, 0.5, 0.2642], ["H", 0.5, 0.8333, 0.2642], ["H", 0.6667, 0.6667, 0.2642], ["H", 0.6667, 0.1667, 0.2642], ["H", 0.8333, 0.5, 0.2642], ["H", 0.0, 0.8333, 0.2642], ["H", 1.0, 0.3333, 0.2642], ["O", 0.6246, 0.5191, 0.7045], ["Tm", 0.1635, 0.4014, 0.8687], ["O", 0.0718, 0.2814, 0.6993], ["B", 0.6518, 0.9333, 0.6676], ["O", 0.5895, 0.0603, 0.8574], ["O", 0.9699, 0.931, 0.697], ["O", 0.1144, 0.4357, 0.7556], ["O", 0.9553, 0.0611, 0.7379], ["Tm", 0.7093, 0.1871, 0.9387], ["O", 0.3519, 0.2184, 0.7606], ["O", 0.6755, 0.3419, 0.9583], ["O", 0.124, 0.2069, 0.7862], ["B", 0.4351, 0.6098, 0.7784], ["O", 0.3399, 0.9403, 0.9248], ["Tm", 0.1462, 0.5313, 0.8013], ["Tm", 0.349, 0.9885, 0.8443], ["O", 0.6643, 0.2126, 0.7121], ["Tm", 0.8471, 0.1625, 0.7121], ["O", 0.0526, 0.6689, 0.8035], ["O", 0.8911, 0.2144, 0.865], ["O", 0.184, 0.7813, 0.8698], ["O", 0.3674, 0.4563, 0.8568], ["O", 0.721, 0.4658, 0.7556], ["O", 0.982, 0.5281, 0.9659], ["O", 0.1132, 0.3453, 0.8239], ["Tm", 0.9513, 0.9983, 0.7834], ["O", 0.8509, 0.673, 0.6574], ["B", 0.3847, 0.0268, 0.9485], ["O", 0.1769, 0.3698, 0.9601], ["O", 0.1586, 0.3577, 0.6525], ["O", 0.1949, 0.2329, 0.8926], ["B", 0.6226, 0.1609, 0.7391], ["O", 0.5014, 0.0255, 0.9616], ["O", 0.105, 0.7854, 0.96], ["O", 0.4868, 0.6367, 0.9114], ["O", 0.9987, 0.8297, 0.7815], ["O", 0.9088, 0.198, 0.6596], ["Tm", 0.7643, 0.6513, 0.7774], ["B", 0.0942, 0.815, 0.7977], ["O", 0.7132, 0.1345, 0.7557], ["B", 0.5018, 0.5352, 0.9268], ["O", 0.2743, 0.0798, 0.877], ["O", 0.7458, 0.3168, 0.9012], ["B", 0.062, 0.4651, 0.7313], ["O", 0.3509, 0.1352, 0.7122], ["Tm", 0.7887, 0.0052, 0.8427], ["O", 0.2921, 0.1259, 0.6549], ["Tm", 0.0619, 0.1823, 0.9376], ["O", 0.6464, 0.344, 0.6591], ["B", 0.9794, 0.6608, 0.6643], ["Tm", 0.7373, 0.7493, 0.6894], ["O", 0.6137, 0.5008, 0.8107], ["Tm", 0.3133, 0.5431, 0.6798], ["O", 0.3768, 0.4065, 0.7096], ["B", 0.6392, 0.7935, 0.8048], ["O", 0.5119, 0.5373, 0.9566], ["O", 0.7798, 0.843, 0.8077], ["Tm", 0.4776, 0.6764, 0.8614], ["B", 0.0455, 0.2771, 0.67], ["O", 0.6694, 0.8298, 0.6529], ["O", 0.0607, 0.99, 0.9039], ["Tm", 0.5418, 0.3033, 0.7902], ["O", 0.0106, 0.0933, 0.829], ["B", 0.1726, 0.0988, 0.8901], ["Tm", 0.7439, 0.2936, 0.8538], ["B", 0.9389, 0.5841, 0.8226], ["O", 0.2155, 0.9134, 0.8084], ["B", 0.9804, 0.6513, 0.953], ["O", 0.3387, 0.6937, 0.6524], ["O", 0.0197, 0.3285, 0.9077], ["Tm", 0.4669, 0.8142, 0.9313], ["B", 0.5539, 0.9767, 0.8821], ["O", 0.3496, 0.6509, 0.7892], ["B", 0.7375, 0.729, 0.877], ["O", 0.9857, 0.6254, 0.9214], ["O", 0.9364, 0.469, 0.8325], ["O", 0.667, 0.647, 0.8533], ["O", 0.4489, 0.4757, 0.6543], ["O", 0.8494, 0.6529, 0.9593], ["B", 0.6929, 0.5434, 0.8374], ["O", 0.8218, 0.8103, 0.7369], ["O", 0.3072, 0.6757, 0.9599], ["Tm", 0.4552, 0.3054, 0.6765], ["O", 0.4018, 0.4869, 0.7661], ["B", 0.118, 0.6894, 0.7088], ["O", 0.808, 0.0969, 0.7984], ["O", 0.1534, 0.5831, 0.7138], ["O", 0.7987, 0.7016, 0.8996], ["O", 0.9805, 0.6487, 0.6982], ["O", 0.1056, 0.7983, 0.6552], ["Tm", 0.1259, 0.5138, 0.9381], ["B", 0.5061, 0.5281, 0.7099], ["Tm", 0.1771, 0.963, 0.6879], ["O", 0.9788, 0.5406, 0.6535], ["O", 0.8775, 0.1935, 0.9611], ["O", 0.6144, 0.0161, 0.9085], ["O", 0.5244, 0.4408, 0.9106], ["B", 0.0858, 0.218, 0.8141], ["O", 0.7084, 0.956, 0.6951], ["B", 0.394, 0.1589, 0.7404], ["O", 0.926, 0.3888, 0.7239], ["Tm", 0.1304, 0.8412, 0.9114], ["Tm", 0.7747, 0.4451, 0.7104], ["O", 0.5141, 0.6533, 0.706], ["Tm", 0.436, 0.3216, 0.8695], ["Tm", 0.7408, 0.4895, 0.9214], ["O", 0.8433, 0.6261, 0.8257], ["O", 0.7249, 0.8474, 0.8786], ["O", 0.3284, 0.1043, 0.9584], ["O", 0.4478, 0.8408, 0.8799], ["B", 0.2116, 0.6743, 0.8705], ["O", 0.4495, 0.2024, 0.8315], ["O", 0.5757, 0.8289, 0.8254], ["Tm", 0.2301, 0.3183, 0.7469], ["O", 0.5001, 0.1356, 0.752], ["O", 0.2398, 0.6179, 0.8458], ["B", 0.7371, 0.1558, 0.7868], ["O", 0.9743, 0.987, 0.9595], ["Tm", 0.8162, 0.8789, 0.9272], ["B", 0.9194, 0.2069, 0.8938], ["O", 0.6553, 0.8545, 0.9564], ["O", 0.5829, 0.7057, 0.7809], ["O", 0.5993, 0.0055, 0.6536], ["O", 0.2083, 0.8219, 0.7135], ["O", 0.2124, 0.6014, 0.8954], ["O", 0.6913, 0.2303, 0.802], ["O", 0.6673, 0.4354, 0.8577], ["B", 0.9194, 0.9352, 0.7244], ["O", 0.8779, 0.0861, 0.9084]]}, "structure_after_r2scan": {"lattice_angstrom": [[9.567, 5.524, 0.0], [-9.567, 5.524, 0.0], [0.0, 0.0, 45.611]], "sites_fractional": [["Ga", 0.0002, 0.5052, 0.6157], ["Ga", 0.1692, 0.8289, 0.6155], ["Ga", 0.0018, 0.001, 0.6077], ["Ga", 0.1696, 0.3416, 0.6118], ["Ga", 0.3361, 0.671, 0.6148], ["Ga", 0.3344, 0.1612, 0.6151], ["Ga", 0.496, 0.4983, 0.6157], ["Ga", 0.6669, 0.8286, 0.6133], ["Ga", 0.5233, 0.0011, 0.6167], ["Ga", 0.6708, 0.339, 0.6183], ["Ga", 0.8354, 0.6652, 0.6172], ["Ga", 0.8374, 0.1697, 0.6208], ["N", 0.1679, 0.6665, 0.6002], ["N", 0.343, 0.9954, 0.6034], ["N", 0.1695, 0.1694, 0.6009], ["N", 0.3365, 0.5049, 0.5994], ["N", 0.5059, 0.8338, 0.5998], ["N", 0.4992, 0.3311, 0.6019], ["N", 0.6694, 0.6631, 0.6018], ["N", 0.8353, 0.0042, 0.6021], ["N", 0.6766, 0.1755, 0.6027], ["N", 0.8326, 0.5023, 0.6011], ["N", 0.0023, 0.8339, 0.601], ["N", 0.9969, 0.335, 0.6019], ["Ga", 0.1666, 0.6659, 0.5582], ["Ga", 0.3354, 0.9987, 0.5594], ["Ga", 0.169, 0.1688, 0.5573], ["Ga", 0.335, 0.5019, 0.5576], ["Ga", 0.4997, 0.8335, 0.5578], ["Ga", 0.5011, 0.3336, 0.5591], ["Ga", 0.6671, 0.6651, 0.5587], ["Ga", 0.8318, 0.0018, 0.5581], ["Ga", 0.6686, 0.169, 0.5596], ["Ga", 0.8325, 0.4996, 0.5588], ["Ga", 0.9997, 0.8308, 0.5577], ["Ga", 0.9978, 0.3337, 0.5589], ["N", 0.0, 0.5, 0.5442], ["N", 0.1667, 0.8333, 0.5442], ["N", 0.0, 0.0, 0.5442], ["N", 0.1667, 0.3333, 0.5442], ["N", 0.3333, 0.6667, 0.5442], ["N", 0.3333, 0.1667, 0.5442], ["N", 0.5, 0.5, 0.5442], ["N", 0.6667, 0.8333, 0.5442], ["N", 0.5, 0.0, 0.5442], ["N", 0.6667, 0.3333, 0.5442], ["N", 0.8333, 0.6667, 0.5442], ["N", 0.8333, 0.1667, 0.5442], ["Ga", 0.0, 0.5, 0.5013], ["Ga", 0.1667, 0.8333, 0.5013], ["Ga", 0.0, 0.0, 0.5013], ["Ga", 0.1667, 0.3333, 0.5013], ["Ga", 0.3333, 0.6667, 0.5013], ["Ga", 0.3333, 0.1667, 0.5013], ["Ga", 0.5, 0.5, 0.5013], ["Ga", 0.6667, 0.8333, 0.5013], ["Ga", 0.5, 0.0, 0.5013], ["Ga", 0.6667, 0.3333, 0.5013], ["Ga", 0.8333, 0.6667, 0.5013], ["Ga", 0.8333, 0.1667, 0.5013], ["N", 0.1667, 0.6667, 0.4872], ["N", 0.3333, 1.0, 0.4872], ["N", 0.1667, 0.1667, 0.4872], ["N", 0.3333, 0.5, 0.4872], ["N", 0.5, 0.8333, 0.4872], ["N", 0.5, 0.3333, 0.4872], ["N", 0.6667, 0.6667, 0.4872], ["N", 0.8333, 1.0, 0.4872], ["N", 0.6667, 0.1667, 0.4872], ["N", 0.8333, 0.5, 0.4872], ["N", 0.0, 0.8333, 0.4872], ["N", 1.0, 0.3333, 0.4872], ["Ga", 0.1667, 0.6667, 0.4443], ["Ga", 0.3333, 1.0, 0.4443], ["Ga", 0.1667, 0.1667, 0.4443], ["Ga", 0.3333, 0.5, 0.4443], ["Ga", 0.5, 0.8333, 0.4443], ["Ga", 0.5, 0.3333, 0.4443], ["Ga", 0.6667, 0.6667, 0.4443], ["Ga", 0.8333, 1.0, 0.4443], ["Ga", 0.6667, 0.1667, 0.4443], ["Ga", 0.8333, 0.5, 0.4443], ["Ga", 0.0, 0.8333, 0.4443], ["Ga", 1.0, 0.3333, 0.4443], ["N", 0.0, 0.5, 0.4303], ["N", 0.1667, 0.8333, 0.4303], ["N", 0.0, 0.0, 0.4303], ["N", 0.1667, 0.3333, 0.4303], ["N", 0.3333, 0.6667, 0.4303], ["N", 0.3333, 0.1667, 0.4303], ["N", 0.5, 0.5, 0.4303], ["N", 0.6667, 0.8333, 0.4303], ["N", 0.5, 0.0, 0.4303], ["N", 0.6667, 0.3333, 0.4303], ["N", 0.8333, 0.6667, 0.4303], ["N", 0.8333, 0.1667, 0.4303], ["Ga", 0.0, 0.5, 0.3874], ["Ga", 0.1667, 0.8333, 0.3874], ["Ga", 0.0, 0.0, 0.3874], ["Ga", 0.1667, 0.3333, 0.3874], ["Ga", 0.3333, 0.6667, 0.3874], ["Ga", 0.3333, 0.1667, 0.3874], ["Ga", 0.5, 0.5, 0.3874], ["Ga", 0.6667, 0.8333, 0.3874], ["Ga", 0.5, 0.0, 0.3874], ["Ga", 0.6667, 0.3333, 0.3874], ["Ga", 0.8333, 0.6667, 0.3874], ["Ga", 0.8333, 0.1667, 0.3874], ["N", 0.1667, 0.6667, 0.3734], ["N", 0.3333, 1.0, 0.3734], ["N", 0.1667, 0.1667, 0.3734], ["N", 0.3333, 0.5, 0.3734], ["N", 0.5, 0.8333, 0.3734], ["N", 0.5, 0.3333, 0.3734], ["N", 0.6667, 0.6667, 0.3734], ["N", 0.8333, 1.0, 0.3734], ["N", 0.6667, 0.1667, 0.3734], ["N", 0.8333, 0.5, 0.3734], ["N", 0.0, 0.8333, 0.3734], ["N", 1.0, 0.3333, 0.3734], ["H", 0.3333, 1.0, 0.351], ["H", 0.1667, 0.1667, 0.351], ["H", 0.3333, 0.5, 0.351], ["H", 0.5, 0.8333, 0.351], ["H", 0.6667, 0.6667, 0.351], ["H", 0.6667, 0.1667, 0.351], ["H", 0.8333, 0.5, 0.351], ["H", 0.0, 0.8333, 0.351], ["H", 1.0, 0.3333, 0.351], ["Ga", 0.9928, 0.4981, 0.0064], ["Ga", 0.156, 0.8236, 0.9998], ["Ga", 0.9874, 0.9891, 0.9978], ["Ga", 0.1688, 0.3367, 0.0004], ["Ga", 0.3275, 0.6649, 0.0012], ["Ga", 0.33, 0.1573, 0.9979], ["Ga", 0.4979, 0.5023, 0.9969], ["Ga", 0.6597, 0.835, 0.9983], ["Ga", 0.4976, 0.9998, 0.0024], ["Ga", 0.6664, 0.3358, 0.9975], ["Ga", 0.8285, 0.6616, 0.9994], ["Ga", 0.8405, 0.168, 0.9995], ["N", 0.1638, 0.6661, 0.0163], ["N", 0.3256, 0.9921, 0.0141], ["N", 0.1622, 0.1608, 0.0111], ["N", 0.3354, 0.5012, 0.0141], ["N", 0.495, 0.8322, 0.0145], ["N", 0.4945, 0.3307, 0.0112], ["N", 0.6643, 0.668, 0.0122], ["N", 0.8287, 0.9971, 0.014], ["N", 0.6686, 0.1681, 0.0129], ["N", 0.8232, 0.4967, 0.0162], ["N", 0.9938, 0.8298, 0.0139], ["N", 0.0017, 0.3334, 0.0155], ["Ga", 0.1676, 0.6681, 0.058], ["Ga", 0.3316, 0.9986, 0.0568], ["Ga", 0.1658, 0.1651, 0.0555], ["Ga", 0.3343, 0.5002, 0.0567], ["Ga", 0.4999, 0.8331, 0.057], ["Ga", 0.4994, 0.3334, 0.0553], ["Ga", 0.6664, 0.667, 0.0557], ["Ga", 0.8326, 0.9993, 0.0564], ["Ga", 0.6681, 0.1681, 0.0562], ["Ga", 0.8305, 0.4997, 0.0579], ["Ga", 0.9989, 0.833, 0.0565], ["Ga", 0.0003, 0.3323, 0.0577], ["N", 0.0, 0.5, 0.071], ["N", 0.1667, 0.8333, 0.071], ["N", 0.0, 0.0, 0.071], ["N", 0.1667, 0.3333, 0.071], ["N", 0.3333, 0.6667, 0.071], ["N", 0.3333, 0.1667, 0.071], ["N", 0.5, 0.5, 0.071], ["N", 0.6667, 0.8333, 0.071], ["N", 0.5, 0.0, 0.071], ["N", 0.6667, 0.3333, 0.071], ["N", 0.8333, 0.6667, 0.071], ["N", 0.8333, 0.1667, 0.071], ["Ga", 0.0, 0.5, 0.1139], ["Ga", 0.1667, 0.8333, 0.1139], ["Ga", 0.0, 0.0, 0.1139], ["Ga", 0.1667, 0.3333, 0.1139], ["Ga", 0.3333, 0.6667, 0.1139], ["Ga", 0.3333, 0.1667, 0.1139], ["Ga", 0.5, 0.5, 0.1139], ["Ga", 0.6667, 0.8333, 0.1139], ["Ga", 0.5, 0.0, 0.1139], ["Ga", 0.6667, 0.3333, 0.1139], ["Ga", 0.8333, 0.6667, 0.1139], ["Ga", 0.8333, 0.1667, 0.1139], ["N", 0.1667, 0.6667, 0.1279], ["N", 0.3333, 1.0, 0.1279], ["N", 0.1667, 0.1667, 0.1279], ["N", 0.3333, 0.5, 0.1279], ["N", 0.5, 0.8333, 0.1279], ["N", 0.5, 0.3333, 0.1279], ["N", 0.6667, 0.6667, 0.1279], ["N", 0.8333, 1.0, 0.1279], ["N", 0.6667, 0.1667, 0.1279], ["N", 0.8333, 0.5, 0.1279], ["N", 0.0, 0.8333, 0.1279], ["N", 1.0, 0.3333, 0.1279], ["Ga", 0.1667, 0.6667, 0.1708], ["Ga", 0.3333, 1.0, 0.1708], ["Ga", 0.1667, 0.1667, 0.1708], ["Ga", 0.3333, 0.5, 0.1708], ["Ga", 0.5, 0.8333, 0.1708], ["Ga", 0.5, 0.3333, 0.1708], ["Ga", 0.6667, 0.6667, 0.1708], ["Ga", 0.8333, 1.0, 0.1708], ["Ga", 0.6667, 0.1667, 0.1708], ["Ga", 0.8333, 0.5, 0.1708], ["Ga", 0.0, 0.8333, 0.1708], ["Ga", 1.0, 0.3333, 0.1708], ["N", 0.0, 0.5, 0.1849], ["N", 0.1667, 0.8333, 0.1849], ["N", 0.0, 0.0, 0.1849], ["N", 0.1667, 0.3333, 0.1849], ["N", 0.3333, 0.6667, 0.1849], ["N", 0.3333, 0.1667, 0.1849], ["N", 0.5, 0.5, 0.1849], ["N", 0.6667, 0.8333, 0.1849], ["N", 0.5, 0.0, 0.1849], ["N", 0.6667, 0.3333, 0.1849], ["N", 0.8333, 0.6667, 0.1849], ["N", 0.8333, 0.1667, 0.1849], ["Ga", 0.0, 0.5, 0.2278], ["Ga", 0.1667, 0.8333, 0.2278], ["Ga", 0.0, 0.0, 0.2278], ["Ga", 0.1667, 0.3333, 0.2278], ["Ga", 0.3333, 0.6667, 0.2278], ["Ga", 0.3333, 0.1667, 0.2278], ["Ga", 0.5, 0.5, 0.2278], ["Ga", 0.6667, 0.8333, 0.2278], ["Ga", 0.5, 0.0, 0.2278], ["Ga", 0.6667, 0.3333, 0.2278], ["Ga", 0.8333, 0.6667, 0.2278], ["Ga", 0.8333, 0.1667, 0.2278], ["N", 0.1667, 0.6667, 0.2418], ["N", 0.3333, 1.0, 0.2418], ["N", 0.1667, 0.1667, 0.2418], ["N", 0.3333, 0.5, 0.2418], ["N", 0.5, 0.8333, 0.2418], ["N", 0.5, 0.3333, 0.2418], ["N", 0.6667, 0.6667, 0.2418], ["N", 0.8333, 1.0, 0.2418], ["N", 0.6667, 0.1667, 0.2418], ["N", 0.8333, 0.5, 0.2418], ["N", 0.0, 0.8333, 0.2418], ["N", 1.0, 0.3333, 0.2418], ["H", 0.3333, 1.0, 0.2642], ["H", 0.1667, 0.1667, 0.2642], ["H", 0.3333, 0.5, 0.2642], ["H", 0.5, 0.8333, 0.2642], ["H", 0.6667, 0.6667, 0.2642], ["H", 0.6667, 0.1667, 0.2642], ["H", 0.8333, 0.5, 0.2642], ["H", 0.0, 0.8333, 0.2642], ["H", 1.0, 0.3333, 0.2642], ["O", 0.6525, 0.5277, 0.7055], ["Tm", 0.1959, 0.4115, 0.8719], ["O", 0.1063, 0.3073, 0.699], ["B", 0.6842, 0.9426, 0.6669], ["O", 0.6382, 0.0625, 0.8586], ["O", 0.9983, 0.9408, 0.6972], ["O", 0.1584, 0.4535, 0.7568], ["O", 0.0111, 0.0869, 0.7376], ["Tm", 0.6996, 0.1728, 0.9384], ["O", 0.375, 0.2082, 0.7613], ["O", 0.6771, 0.3364, 0.9573], ["O", 0.1627, 0.2193, 0.7887], ["B", 0.474, 0.5884, 0.7851], ["O", 0.3334, 0.9393, 0.9231], ["Tm", 0.173, 0.5268, 0.8043], ["Tm", 0.3853, 0.995, 0.8487], ["O", 0.6986, 0.2211, 0.7115], ["Tm", 0.8825, 0.1752, 0.7119], ["O", 0.0943, 0.679, 0.8051], ["O", 0.9187, 0.2338, 0.8633], ["O", 0.1953, 0.7835, 0.8724], ["O", 0.4006, 0.473, 0.8579], ["O", 0.7533, 0.4729, 0.7563], ["O", 0.9837, 0.5196, 0.9671], ["O", 0.1432, 0.3475, 0.8274], ["Tm", 0.991, 0.0085, 0.7834], ["O", 0.867, 0.6806, 0.6583], ["B", 0.3754, 0.022, 0.9476], ["O", 0.1751, 0.3551, 0.9603], ["O", 0.179, 0.3754, 0.6515], ["O", 0.2356, 0.256, 0.894], ["B", 0.6529, 0.1611, 0.7378], ["O", 0.4896, 0.0172, 0.9609], ["O", 0.1035, 0.7761, 0.9601], ["O", 0.5296, 0.6667, 0.9131], ["O", 0.0447, 0.8423, 0.7834], ["O", 0.9334, 0.2098, 0.6612], ["Tm", 0.8072, 0.6591, 0.7805], ["B", 0.1387, 0.8258, 0.7998], ["O", 0.7421, 0.1301, 0.7537], ["B", 0.5233, 0.5522, 0.9279], ["O", 0.3159, 0.1105, 0.8747], ["O", 0.7359, 0.2962, 0.9003], ["B", 0.0944, 0.477, 0.7334], ["O", 0.3799, 0.1407, 0.7117], ["Tm", 0.8221, 0.0224, 0.8421], ["O", 0.311, 0.1374, 0.6549], ["Tm", 0.073, 0.1679, 0.9357], ["O", 0.6602, 0.346, 0.658], ["B", 0.9953, 0.6673, 0.6646], ["Tm", 0.7648, 0.7622, 0.6915], ["O", 0.6619, 0.498, 0.8127], ["Tm", 0.3347, 0.5502, 0.6816], ["O", 0.4052, 0.4167, 0.7115], ["B", 0.68, 0.8053, 0.8026], ["O", 0.5102, 0.5384, 0.9574], ["O", 0.8182, 0.8502, 0.8064], ["Tm", 0.4947, 0.6894, 0.8518], ["B", 0.0714, 0.2955, 0.6699], ["O", 0.6878, 0.8288, 0.6537], ["O", 0.1061, 0.017, 0.9042], ["Tm", 0.5757, 0.3037, 0.7902], ["O", 0.043, 0.0962, 0.8303], ["B", 0.216, 0.1229, 0.8903], ["Tm", 0.7555, 0.295, 0.8522], ["B", 0.9754, 0.5939, 0.8232], ["O", 0.2609, 0.9217, 0.8109], ["B", 0.9789, 0.6384, 0.9537], ["O", 0.3526, 0.6979, 0.6536], ["O", 0.0365, 0.329, 0.9078], ["Tm", 0.4458, 0.8005, 0.9303], ["B", 0.5842, 0.9693, 0.8813], ["O", 0.3945, 0.6149, 0.8038], ["B", 0.7569, 0.7422, 0.8753], ["O", 0.9864, 0.6094, 0.9218], ["O", 0.9596, 0.4695, 0.8302], ["O", 0.6957, 0.6577, 0.8511], ["O", 0.4648, 0.4828, 0.6551], ["O", 0.848, 0.638, 0.9593], ["B", 0.736, 0.558, 0.8398], ["O", 0.8638, 0.8376, 0.7398], ["O", 0.3044, 0.6649, 0.9615], ["Tm", 0.4767, 0.3154, 0.677], ["O", 0.4351, 0.472, 0.7699], ["B", 0.1421, 0.6983, 0.709], ["O", 0.8525, 0.1066, 0.7957], ["O", 0.1782, 0.5937, 0.7151], ["O", 0.8225, 0.7261, 0.8988], ["O", 0.0035, 0.6566, 0.6989], ["O", 0.121, 0.8027, 0.6551], ["Tm", 0.1246, 0.5024, 0.9395], ["B", 0.5347, 0.5378, 0.7112], ["Tm", 0.2033, 0.9707, 0.687], ["O", 0.9898, 0.5441, 0.6542], ["O", 0.8723, 0.1839, 0.9597], ["O", 0.6308, 0.9868, 0.9095], ["O", 0.5449, 0.4577, 0.9114], ["B", 0.1197, 0.2231, 0.8167], ["O", 0.7397, 0.9681, 0.6944], ["B", 0.4217, 0.1575, 0.7401], ["O", 0.9563, 0.3979, 0.7279], ["Tm", 0.1141, 0.8306, 0.9123], ["Tm", 0.8033, 0.4525, 0.7117], ["O", 0.5423, 0.6629, 0.7076], ["Tm", 0.4747, 0.3437, 0.8704], ["Tm", 0.7533, 0.4868, 0.9192], ["O", 0.8881, 0.6452, 0.8284], ["O", 0.7311, 0.8528, 0.8745], ["O", 0.3191, 0.0988, 0.9581], ["O", 0.4608, 0.8494, 0.8749], ["B", 0.2297, 0.6819, 0.874], ["O", 0.5206, 0.2184, 0.835], ["O", 0.6178, 0.8563, 0.8196], ["Tm", 0.2582, 0.317, 0.7481], ["O", 0.5309, 0.1368, 0.7508], ["O", 0.2535, 0.6198, 0.8495], ["B", 0.7725, 0.1562, 0.7847], ["O", 0.9542, 0.9709, 0.9573], ["Tm", 0.7761, 0.8802, 0.9254], ["B", 0.9395, 0.2143, 0.8919], ["O", 0.6348, 0.8564, 0.9591], ["O", 0.6174, 0.6955, 0.7823], ["O", 0.6448, 0.0212, 0.6503], ["O", 0.2347, 0.8308, 0.713], ["O", 0.2406, 0.6192, 0.8999], ["O", 0.7232, 0.2273, 0.7998], ["O", 0.7156, 0.4629, 0.8629], ["B", 0.9608, 0.955, 0.7251], ["O", 0.8989, 0.0874, 0.9037]]}, "definitions": "The barrier for holes is the channel's valence edge less the insulator's, and that for electrons is the insulator's conduction edge less the channel's. By our own rule, the glass's valence edge passes over one filled level for every 20 anions, which in oxides usually puts it 0.2 to 0.7 eV under the highest, and with nitrogen can put it further. Its conduction edge passes over up to as many empty levels that are spread over fewer than ten atoms.", "run_times": ["r²SCAN and HSE06 on the channel's crystal in our DFT code (4 atoms): 11 s on 16 vCPUs (Intel Xeon).", "melt, quench and vibrations of the glass with PET-MAD, 6 runs (110 atoms): 1,447 to 2,064 s each on 4 vCPUs (AMD EPYC, Intel Xeon).", "r²SCAN relaxation of the glass in our DFT code, 6 runs (110 atoms): 179 to 534 s each on 16 vCPUs (AMD EPYC).", "levels of the glass in our DFT code, once with HSE06 and twice with dielectric-dependent PBE0, 6 runs (110 atoms): 210 to 608 s each on 16 vCPUs (AMD EPYC, Intel Xeon).", "melt and quench of the insulator on the channel with PET-MAD, 10 runs (297 atoms): 772 to 1,518 s each on 16 vCPUs (AMD EPYC, Intel Xeon).", "r²SCAN relaxation of the stack in our DFT code, 10 runs (387 atoms): 386 to 984 s each on 16 vCPUs (AMD EPYC, Intel Xeon)."]}